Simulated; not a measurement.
{"formula": "RbOH·H2O", "space_group": "Cmc2_1", "property": "point defect", "of": {"defect": "F on O's site", "site": ["O", "4a", 0, 0.1592, 0.4905]}, "method": {"name": "DD-RSH-CAM supercell at one k-point, with the atoms held where r²SCAN left them after a search in PBEsol, and corrected for its size", "program": "VASP 6.6.1, with our DFT code for the band gap and the permittivities, and pydefect 0.10.1 for the correction", "known_error": "Seventeen donors' levels were 0.19 eV from measured ones on average, but the six deeper than 0.1 eV were 0.4 off and the worst 1.7."}, "notes": ["Charges from +1 to −1 were calculated, in a supercell of 72 atoms whose images lie 10.3 Å apart. There, at one mean-value k-point, away from Γ, VASP relaxed twelve defect structures with PBEsol, and then, with r²SCAN, the best at each charge that the defect held. A relaxation stops, often at its first step in the second functional, once it is predicted to gain under 4 meV more in the first or 8 meV in the second, and that gain is counted. One that runs out of steps may have up to 50 meV left. The size correction (after Kumagai and Oba) uses a static permittivity of 5.1 to 8.0 by axis. Of two sites it is on the one that is lowest at a charge of +1, by 0.11 eV in PBEsol. Its other charges were started only there, and on another site its levels may differ.", "Only the nearest neighbours are listed, so longer bonds may be left out.", "In our tests on nine oxides of Zn, Cd or main-group metals, DD-RSH-CAM's gap was always wider than the measured one, by 0.7 eV on average. So this gap may be too wide, and levels may lie nearer one edge or both than is given.", "The remaining notes are on the crystal's structure and ground state.", "The gap in r²SCAN is typically 20 to 30% too narrow, by our tests."], "caution": "Some of these results are doubtful; see the notes after them.", "values": {"host_band_gap_eV": 9.18, "stable_charges": [1, -1], "transition_levels": [{"charges": "+1/-1", "above_valence_band_eV": 6.54, "below_conduction_band_eV": 2.64}]}, "structure": {"cell": {"a": 4.225, "b": 10.909, "c": 5.973}, "sites": [["Rb", "4a", 0, 0.1526, 0], ["O", "4a", 0, 0.1592, 0.4905], ["O", "4a", 0, 0.4666, 0.1015], ["H", "4a", 0, 0.4892, 0.2582], ["H", "8b", 0.1914, 0.1088, 0.5355]], "relaxed_in": "r²SCAN", "starting_structure": "a calculated one from the Materials Project"}, "ground_state": {"method": "r²SCAN", "program": "our DFT code", "energy_above_hull_meV_per_atom": 0, "magnetic_order": "none"}, "notes_on_the_results": {"notes": ["VASP then ran DD-RSH-CAM on three of the defect's structures and on the perfect cell, with the atoms held. Those are the states that were stable in r²SCAN or might become so, and the hybrid hasn't tested any other charge. The valence-band top is the perfect cell's highest level, moved by r²SCAN's step from its k-point to the true top, and the gap of 9.2 eV is DD-RSH-CAM's by our DFT code. DD-RSH-CAM's share of exact exchange falls from 100% at short range to 43% at long range, which is the inverse of the crystal's electronic permittivity, and is half way between at 0.4 Å.", "As the Fermi level rises through the gap, the defect's charge goes from +1 to −1. (+1/−1) lies 6.54 eV above the valence-band top and 2.64 eV below the conduction-band bottom. It takes more than one electron at once (negative U), and there the charge 0 lies 1.97 eV higher.", "Counting from the valence-band top, the study from r²SCAN's energies, in HSE06's gap of 6.1 eV, has (+1/−1) at 3.99 eV. That puts (+1/−1) 2.15 eV below HSE06's conduction-band bottom.", "At a charge of +1, it has 2 H at 1.58 Å, where O had 2 H at 1.01 Å, and 2 H atoms have moved 0.7 Å away from the defect's site. At a charge of −1, it has 2 H at 1.76 Å, where O had 2 H at 1.01 Å (of which 1 H is now 3.38 Å away), and one H atom has moved 4.3 Å off its site.", "At a charge of +1, DD-RSH-CAM leaves a force of 2.0 eV/Å, net of any in the perfect cell, on an atom, so that state might gain up to some tenths of an eV by relaxing.", "At a charge of +1 and −1 at least one starting structure didn't settle, or rearranged the whole cell, and is left out.", "Another form of this crystal is 1 meV per atom lower, so this one may be unstable to a distortion that this supercell can't hold."]}, "run_times": {"this_property": ["Our DFT code, r²SCAN DFPT permittivity and Born charges with their ground state (12 atoms, 80 k-points, further k-points of its own for the field's response): 10 s on 16 vCPUs (AMD EPYC).", "Our DFT code, RPA@r²SCAN dielectric matrix at one q-point with its ground state (12 atoms, 6 k-points, 1,235 empty bands, 150 eV screening cutoff): 43 s on 16 vCPUs (Intel Xeon).", "Our DFT code, DD-RSH-CAM single point (12 atoms, 48 k-points): 27 s on 16 vCPUs (Intel Xeon).", "Our DFT code, DD-RSH-CAM's screened stand-in single point with band energies (12 atoms, 48 k-points, bands at 1 k-point): 33 s on 16 vCPUs (Intel Xeon).", "Our DFT code, r²SCAN single point (12 atoms, 80 k-points): 7 s on 4 vCPUs (Intel Xeon).", "Our DFT code, HSE06 single point with band energies (12 atoms, 48 k-points, bands at 1 k-point): 20 s on 16 vCPUs (Intel Xeon).", "Our DFT code, r²SCAN single point with band energies (12 atoms, 144 k-points, bands at 4 k-points): 13 s on 4 vCPUs (Intel Xeon).", "Our DFT code, r²SCAN DFPT Γ-point phonons, permittivity and Born charges with their ground state (12 atoms, 80 k-points, further k-points of its own for the field's response): 17 s on 16 vCPUs (AMD EPYC).", "pydefect, finite-size charge corrections, 14 runs: 2 to 3 s each on 4 vCPUs, summing to 32 s.", "Its runs, timed or not, include those on the perfect crystal, and the semilocal search for the defect's structures."]}}